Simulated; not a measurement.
{"formula": "CuScS2", "space_group": "P3m1", "property": "point defect", "of": {"defect": "Sc on Cu's site"}, "method": {"name": "r²SCAN supercell at one k-point, searched from several starting structures in PBEsol, corrected for its size, and set against HSE06's band edges", "program": "VASP 6.6.1, with our DFT code for the band edges and the permittivity, and pydefect 0.10.1 for the correction", "known_error": "This sort of defect wasn't checked systematically, but donors' levels deeper than 0.1 eV were 0.4 eV from measured ones on average, and anion vacancies' 0.6 eV; formation energies were 0.5 eV off for Schottky and Frenkel pairs, nearly all in halides, and a like calculation of neutral oxygen vacancies was 0.8 eV off."}, "notes": ["Charges from +2 to −4 were calculated, in a supercell of 48 atoms whose images lie 9.6 Å apart. There, at one mean-value k-point, away from Γ, VASP relaxed 25 defect structures with PBEsol, and then, with r²SCAN, the best at each charge that the defect held. A relaxation stops, often at its first step in the second functional, once it is predicted to gain under 4 meV more in the first or 8 meV in the second, and that gain is counted. One that runs out of steps may have up to 50 meV left. The size correction (after Kumagai and Oba) uses a static permittivity of 12 to 21 by axis.", "Where Sc has a partly filled d or f shell, its levels are less sure, since r²SCAN misplaces such a shell.", "Only the nearest neighbours are listed, so longer bonds may be left out.", "The remaining notes are on the crystal's structure and ground state.", "r²SCAN puts Cu's and Ag's filled d levels too high, so such a compound's gap is typically 0.6 to 1.1 eV too narrow, and can close."], "caution": "Some of these results are doubtful; see the notes after them.", "values": {"host_band_gap_eV": 1.89, "stable_charges": [2, 1], "further_charges_may_be_stable": true, "transition_levels": [{"charges": "+2/+1", "above_valence_band_eV": null, "below_conduction_band_eV": null}], "formation_energy_with_fermi_level_at_valence_band_top_eV": {"+2": 0.24, "+1": null}, "formation_energy_with_fermi_level_in_mid_gap_eV": 2.13, "growth_for_these_energies": {"favours_the_defect": "most", "chemical_potentials_from_elements_at_0_K_eV": {"Sc": -4.05, "Cu": 0.0}, "in_equilibrium_with": ["elemental Cu", "solid Sc₂S₃ from the Materials Project"]}, "opposite_growth": {"chemical_potentials_from_elements_at_0_K_eV": {"Sc": -5.03, "Cu": -0.2}, "in_equilibrium_with": ["solid CuS from the Materials Project"], "adds_to_formation_energy_eV": 0.78}, "unpaired_electrons": {"+2": 0, "+1": 1}}, "structure": {"cell": {"a": 3.735, "c": 5.997}, "sites": [["Cu", "1a", 0, 0, 0], ["Sc", "1b", "1/3", "2/3", 0.3989], ["S", "1a", 0, 0, 0.6232], ["S", "1c", "2/3", "1/3", 0.1401]], "relaxed_in": "r²SCAN", "starting_structure": "a measured one from the Crystallography Open Database"}, "ground_state": {"method": "r²SCAN", "program": "our DFT code", "energy_above_hull_meV_per_atom": 0, "magnetic_order": "none"}, "notes_on_the_results": {"notes": ["Aligned by the mean electrostatic potential, HSE06's valence-band top lies 0.55 eV below r²SCAN's, and its conduction-band bottom 0.23 eV above r²SCAN's, whose gap is 1.11 eV with the supercell's settings. Unless it is said below, a deep level stays put while those edges move, so its depth changes by that edge's shift.", "It isn't known whether the defect can turn negative.", "At a charge of +2, it has 4 S at 2.38 to 2.42 Å, where Cu had 4 S at 2.26 to 2.31 Å. At a charge of +1 the defect has the localised electron. It is shared by two Sc, which close from 3.50 to 3.27 Å and hold 31% and 27% of its orbital.", "The following capture's numbers are only for information, and aren't settled, since the energy of one of its two charges isn't. At a charge of +1 the defect can capture a hole from the valence-band top, which frees 1.50 eV. The atoms then move, by 2.0 amu^½ Å in mass-weighted distance, and give 0.39 eV to phonons, so the emission peaks at 1.11 eV. Of that relaxation, 0.11 eV is the correction for the cell's size, mostly for the ions' polarisation beyond it. The motion and its forces are only those within the cell. By the forces that set off that motion, the phonons' mean energy is 35 meV, and so the Huang–Rhys factor is 11. That makes the band 0.27 eV wide at half its height in the cold, and 0.36 eV at 300 K. The two states' parabolas cross 0.79 eV up, which is the classical barrier to capture without light. Any error in HSE06's gap passes into these energies.", "These further numbers aren't settled. By r²SCAN's own states, at +2, +1, 0, −1, −2, −3 and −4, without the trapped one, (+1/0) lies 0.07 eV below the conduction-band bottom. A carrier in a wide orbital is counted from its band edge there, and moves with it from r²SCAN to HSE06. The energy of so spread an electron depends on the cell. At its one k-point, the perfect crystal's lowest empty level lies 0.25 eV above the conduction-band bottom.", "At a charge of +1 the electron is loosely trapped. In our tests such ones came out up to 1.1 eV deeper than in HSE06, so that charge's energy and levels aren't settled. Whether a charge more negative than +1 is stable isn't known, since that turns on an energy that this method can't give.", "These numbers aren't settled, and are only for information. With the Fermi level at the valence-band top, the formation energy came out at 1.74 eV at a charge of +1, 3.60 eV or less at 0, 5.64 eV at −1, 7.93 eV at −2, 10.34 eV at −3 and 12.96 eV at −4. A bound isn't a run's energy, but that of the next charge with a weakly bound carrier added. A localised carrier's energy is from an orbital of the distorted cell without it, and moves with its band edge from r²SCAN to HSE06. Counted from the valence-band top, the runs put the level (+2/+1) at 1.50 eV."]}, "run_times": {"this_property": ["Our DFT code, r²SCAN single point (4 atoms, 144 k-points): 5 s on 4 vCPUs (AMD EPYC).", "Our DFT code, HSE06 single point with band energies (4 atoms, 243 k-points, bands at 2 k-points): 26 s on 16 vCPUs (AMD EPYC).", "Our DFT code, r²SCAN single point with band energies (4 atoms, 288 k-points, bands at 4 k-points): 6 s on 4 vCPUs (AMD EPYC).", "Our DFT code, r²SCAN DFPT Γ-point phonons, permittivity and Born charges with their ground state (4 atoms, 243 k-points, further k-points of its own for the field's response): 38 s on 4 vCPUs (AMD EPYC).", "pydefect, finite-size charge corrections, 29 runs: 2 to 4 s each on 4 vCPUs, summing to 69 s.", "Its runs, timed or not, include those on the perfect crystal, and any on an element, but not those behind its hull of competing phases."]}}